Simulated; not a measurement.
{"formula": "Ba3O2At2", "space_group": "C2/m", "property": "relaxed structure and formation energy", "method": {"name": "r²SCAN+rVV10", "program": "our DFT code", "known_error": "On compounds with a large volume per atom in our tests, it missed measured formation enthalpies by 0.06 eV per atom and volumes by 1.7% on average."}, "notes": ["A learned potential took the relaxation's first steps, and DFT finished it. No distortion of lower symmetry was looked for, except any that an order of spins or orbitals brings, so the crystal may be unstable against one.", "The values with spin–orbit coupling rest on a further run, with no atom moved. All the others leave it out. In our tests on six compounds, our DFT code and VASP differed by 0.01 eV per atom on average in the coupling's effect on the formation energy.", "The hull is built from a list of measured and predicted phases of these elements, in the same method. Most of those were relaxed by a learned potential and then loosely by DFT, which in a few left the potential's cell as it was.", "A label such as Ba1 counts that element's sites, in the structure's order.", "The formation energy is relative to bcc Ba, O₂ molecules and solid At₂ (a calculated form, as the solid has never been made).", "Our list of phases has no other structure of this formula, so none was compared.", "Nearly all the compounds of At from which the hull is built are copies of like elements' compounds, so a missing competing phase is likelier than usual.", "Spin–orbit coupling, left out unless a result names it, is strong in At. In our r²SCAN tests it raised four astatides' formation energies by 0.2 eV per At atom, lowered KAtF₄'s by as much, and narrowed the astatides' gaps by up to 0.9 eV.", "Astatine has no stable isotope, so this crystal is radioactive.", "The gap in r²SCAN+rVV10 is typically 20 to 30% too narrow, by our tests."], "values": {"formation_energy_eV_per_atom": -2.459, "energy_above_hull_meV_per_atom": 22, "band_gap_eV": 2.58, "gap_is_direct": false, "least_direct_gap_eV": 2.76, "density_g_per_cm3": 6.11, "volume_Å3_per_atom": 33.55, "magnetic_order": "none", "formation_energy_with_spin_orbit_eV_per_atom": -2.397, "band_gap_with_spin_orbit_eV": 2.57, "least_direct_gap_with_spin_orbit_eV": 2.57, "dimensions_of_bonding": 3, "is_polar": false, "nearest_neighbours_Å": {"Ba–O": 2.5, "Ba–At": 3.56}, "neighbours": {"Ba1": "2 O at 2.50 Å (180° apart) and 4 At at 3.56 Å [BaO₂At₄ octahedron, angles 76 to 104°]", "Ba2": "3 O (1 at 2.51 and 2 at 2.57 Å), 2 Ba at 3.86 Å and 5 At (2 at 3.92, 2 at 4.02 and 1 at 4.15 Å) [1 more At at 4.97 Å]", "O": "4 Ba (1 at 2.50, 1 at 2.51 and 2 at 2.57 Å)", "At": "7 Ba at 3.56 to 4.15 Å"}, "lowest_mixture_of_other_formulas": [{"formula": "Ba2OAt2", "space_group": "Ibam", "share_of_atoms": 0.714, "formation_energy_eV_per_atom": -2.341, "structure_is_by_analogy": true}, {"formula": "BaO", "space_group": "Fm-3m", "share_of_atoms": 0.286, "formation_energy_eV_per_atom": -2.831, "structure_is_from": "the Materials Project"}], "energy_above_that_mixture_meV_per_atom": 22}, "structure": {"cell": {"a": 14.31, "b": 4.398, "c": 9.049, "beta": 124.44}, "sites": [["Ba", "2a", 0, 0, 0], ["Ba", "4i", 0.1969, 0, 0.7916], ["O", "4i", 0.1954, 0, 0.0678], ["At", "4i", 0.4204, 0, 0.637]], "relaxed_in": "r²SCAN+rVV10", "before_relaxation": {"source": "a guess, made by putting other elements into another crystal's structure, with its cell estimated from like compounds, by learned potentials and a fit to DFT's volumes", "space_group": "C2/m", "cell": {"a": 14.419, "b": 4.448, "c": 9.26, "beta": 123.37}, "sites": [["Ba", "2a", 0, 0, 0], ["Ba", "4i", 0.2, 0, 0.7996], ["O", "4i", 0.1951, 0, 0.0664], ["At", "4i", 0.4206, 0, 0.6388]]}}, "notes_on_the_results": {"notes": ["Through its 2 O, Ba1 shares corners with 6 Ba (Ba–O–Ba 113°). Through its 3 O, Ba2 shares edges with 2 Ba, and corners with 5 Ba (Ba–O–Ba 113 to 118°). That count leaves out At.", "The relaxed crystal is itself among the listed phases, one built by analogy with a form of Ba₃O₂I₂.", "No moments survive from a start with parallel spins.", "The band gap is indirect, from the zone-boundary point k = (0.5, 0.5, 0) to Γ. The least direct gap lies at Γ. Here k is in the reciprocal axes of the conventional cell."]}, "run_times": {"relaxation_and_ground_state": ["The learned potential PET-MAD, first guess at the structure, which DFT may not use (7 atoms): 10 s on 4 vCPUs (AMD EPYC).", "Our DFT code, r²SCAN+rVV10 single point, 3 runs (7 atoms): from 27 s (36 k-points) to 61 s (45 k-points, spin-polarised) on 4 vCPUs (Intel Xeon), summing to 2.1 min.", "Our DFT code, r²SCAN+rVV10 relaxation (7 atoms, 45 k-points, 21 steps): 7.3 min on 4 vCPUs (Intel Xeon).", "Our DFT code, r²SCAN+rVV10 single point with band energies (7 atoms, 48 k-points, bands at 90 k-points): 16 s on 16 vCPUs (Intel Xeon).", "Our DFT code, r²SCAN+rVV10 single point with band energies (7 atoms, 48 k-points, bands at 24 k-points): 34 s on 4 vCPUs (Intel Xeon).", "Our DFT code, r²SCAN+rVV10+SOC single point with band energies (7 atoms, 36 k-points, bands at 10 k-points): 33 s on 16 vCPUs (Intel Xeon).", "Together these used 54 vCPU-minutes."]}}